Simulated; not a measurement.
{"formula": "NpTe2Br2", "space_group": "C2/m", "property": "band gap", "method": {"name": "HSE06, without phonons or spin–orbit coupling", "program": "dft", "known_error": "We have no test on such magnets, and in our tests on four magnetic dioxides of actinides HSE06 missed the measured gap by 0.3 eV on average."}, "notes": ["HSE06's band edges were sought on its k-mesh, at points where the ground state's bands lie at or near their edges, and where its own levels pointed to a narrower gap. So a place that symmetry doesn't fix is usually taken from those bands, and is only rough.", "Spin–orbit coupling, which is left out, splits a partly filled f shell, and may change this gap markedly.", "Coordinates of k are in the reciprocal axes of the conventional cell.", "The remaining notes are on the crystal's structure and ground state.", "A partly filled 5f shell has several states in r²SCAN, and a calculation can end in one that is up to 0.1 eV per atom above the lowest, with another gap and another ranking of the magnetic orders.", "The ground state's moments on neptunium are the spins alone, without the orbital moments that spin–orbit coupling brings. The real moments on neptunium, and their order, may be quite different, or they may vanish.", "r²SCAN puts the filled 5f levels of neptunium too high and the empty ones too low, so the real gap may be much wider than r²SCAN's, as it was by 1.5 to 2 eV in our tests of three dioxides.", "r²SCAN+rVV10 can choose the wrong magnetic order, or give one to a crystal that really has none."], "caution": "The crystal's structure or ground state is in some doubt; see the notes after the results.", "structure": {"cell": {"a": 7.204, "b": 14.483, "c": 7.317, "beta": 114.9}, "sites": [["Np", "4g", 0, 0.1555, 0], ["Te", "4i", 0.1326, 0, 0.348], ["Te", "4i", 0.3532, 0, 0.1304], ["Br", "8j", 0.2147, 0.2115, 0.7496]], "relaxed_in": "r²SCAN+rVV10", "starting_structure": "a calculated one from the Alexandria database"}, "values": {"band_gap_eV": 0.5, "gap_type": "indirect", "valence_top_at": "zone-boundary point k = (0.5, 0.5, −0.5)", "conduction_bottom_at": "zone-boundary point k = (0, 1, 0.5)", "least_direct_gap_eV": 0.94, "least_direct_gap_at": "near k = (0.11, 0.93, −0.53)", "band_gap_with_spin_orbit_eV": null}, "ground_state": {"method": "r²SCAN+rVV10", "program": "dft", "energy_above_hull_meV_per_atom": 113, "band_gap_eV": 0.19, "band_gap_with_spin_orbit_eV": 0.19, "magnetic_order": "antiferromagnetic"}, "notes_on_the_results": {"notes": ["HSE06 with spin–orbit coupling isn't set up here for magnets. The change that the coupling makes in r²SCAN+rVV10 would leave a gap of 0.50 eV, but what it does to this partly filled shell there needn't hold in HSE06.", "The remaining notes are on the crystal's structure and ground state.", "A distortion to a lower symmetry strains the crystal by up to 0.3% and shifts atoms by up to 0.05 Å, which is averaged out in the structure that is given."]}, "run_times": {"this_property": ["HSE06 single point with band energies, 5 runs (10 atoms, 3×3×3 k-mesh, spin-polarised): from 14 min to 31 min (both of those: bands at 15 k-points) on 16 vCPUs, summing to 2.0 h.", "PBEsol+U single point, 2 runs (10 atoms, 8 k-points, spin-polarised): 7 to 81 s each on 4 vCPUs (AMD EPYC).", "PBEsol+U search for the lowest filling of the orbitals (10 atoms, 8 k-points, spin-polarised, light settings): 82 s on 4 vCPUs (AMD EPYC).", "Together these used 33 vCPU-hours."]}}